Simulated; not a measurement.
{"material": "amorphous SiO₂/largely crystalline HfO₂ with an oxide layer of 75% Sr and 25% Lu", "family": "dipole layers between amorphous silica and largely crystalline hafnia", "design": {"dopant": "Sr", "codopant": "Lu", "share": 25}, "added_cations_1e14_per_cm2": {"Lu": 1.81, "Sr": 5.44}, "method": "Learned potentials made this structure. NEP89 quenched the two films, and PET-MAD relaxed them, and then, with every mass set to 25 u, melted the middle of the stack at 5000 K, held it at 3200 K for 4.5 ps, cooled it to 1400 K in 9 ps and then to 100 K, and relaxed it. r²SCAN at 500 eV (PAW, Γ point, dipole correction) then relaxed it for up to 12 steps, towards 0.12 eV/Å. Atoms tagged 0 stayed where the potentials put them, and those tagged 2 moved as one body. The undoped stacks' and crystalline oxides' values were calculated beforehand in the DFT code, with the same PAW files. A threshold shift is the vacuum step of a blank, which is the same stack with a layer of HfO₂, less this stack's.", "check_against_measurements": "This method missed its check: for six elements, differences between mean shifts were 0.32 V off, where 0.25 was allowed and predicting no change gives 0.44. That supports a large change's direction, and not its size. The other quantities are unchecked. No measured shift was compared for Lu. Measured with Sr alone, in other stacks: the most negative of five caps of unknown dose (Kirsch et al., Applied Physics Letters, 2008), whose shifts were 0.25 to 0.6 V in size (Sivasubramani et al., VLSI Symposium 2007).", "limits": "There is no silicon channel, gate metal or fixed charge, and the layer was put at the interface by hand. The potentials have no explicit long-range electrostatics. PET-MAD's energies favour large dipoles more than r²SCAN's do, so it probably exaggerates differences between layers. The slab's free faces can set its gap. The melt's height is fixed by an assumed volume for each oxide, which the added thickness mostly repeats.", "note": "This is one small glass. Its step scatters from glass to glass by 0.6 to 1.2 V, depending on the layer, so only the mean of many is a prediction. A state's shares are as the DFT code divides it among the atoms, and another division would give other shares.", "zero_of_the_shifts": "The blank only adds HfO₂ to HfO₂, which should shift nothing, yet its vacuum step lies 0.26 ± 0.05 V from that of the stack with no layer, for an unknown cause. So the zero of these shifts is unsure by about that much, and those from the blank were mostly more negative than the measured ones.", "threshold_shift_of_all_cells_V": {"mean": -1.041, "standard_error": 0.085, "cells": 128, "mean_from_the_stack_with_no_layer": -0.776}, "r2SCAN": {"vacuum_step_hafnia_less_silica_eV": 0.485, "slab_gap_eV": 3.268, "highest_filled_state_shares": {"Si": 0.0, "O": 0.94, "Hf": 0.06, "Lu": 0.0, "Sr": 0.0}, "lowest_empty_state_shares": {"Si": 0.27, "O": 0.68, "Hf": 0.01, "Lu": 0.01, "Sr": 0.03}, "threshold_shift_V": -1.725, "largest_force_left_eV_per_angstrom": 0.078, "dopants": {"Lu": {"effective_coordination_number": 4.79, "oxygen_bond_angstrom": 2.161, "share_of_its_oxygens_on_Si": 0.5, "share_of_its_oxygens_on_Hf": 0.5}, "Sr": {"effective_coordination_number": 5.39, "oxygen_bond_angstrom": 2.511, "share_of_its_oxygens_on_Si": 0.59, "share_of_its_oxygens_on_Hf": 0.62}}, "Si_O_Si_bridges": 40, "oxygens_on_one_Si": 16, "O_O_bonds": 0}, "structure_from_the_learned_potentials": {"cell_angstrom": [10.5, 10.5, 29.0], "elements": "Si Si O O O O Si Si O Si Si Si O O Si O O O O O Si Si Si O Si Si O O Si Si O Si O O O O O Si Si O O O O O O O O O O O Si O Si O O O Si O O O Si O O O O O O O O Si Si O O O O O Hf Hf Hf O O O Hf O O O O O Hf O Hf O Hf O O O O Hf O O Hf O Hf Hf Hf O O Hf Hf O Hf O O O O O Hf O O O O O Hf Hf Hf O Hf O Hf O O O O O O Hf O O O O O Hf O Hf Lu O Sr Sr O Sr Sr O O Lu O O O O O Sr Sr", "tags": "11101110100010000010101010011111000100001110011001001010010111100110010111211111121212222121212112221222111211222212111221212112221111222222112111111111111111111", "positions_angstrom": [[4.08, 1.422, 16.741], [9.691, 1.945, 9.066], [1.704, 5.585, 9.52], [2.651, 1.291, 7.276], [4.632, 1.421, 15.214], [7.374, 9.805, 12.279], [3.239, 6.033, 14.452], [8.625, 1.405, 6.167], [8.522, 7.432, 12.73], [2.862, 2.906, 7.207], [1.826, 6.92, 8.56], [10.411, 3.842, 6.117], [2.371, 5.549, 13.06], [6.499, 3.457, 7.44], [7.624, 4.631, 7.484], [4.256, 3.054, 6.286], [7.015, 5.874, 6.661], [8.949, 10.359, 5.744], [4.807, 5.938, 14.193], [7.37, 8.236, 5.619], [0.309, 10.429, 11.147], [3.783, 0.12, 7.314], [1.769, 3.958, 9.553], [3.461, 9.398, 6.283], [8.345, 8.629, 11.704], [7.291, 8.768, 8.825], [8.755, 1.414, 7.81], [8.822, 2.224, 13.454], [9.97, 1.164, 13.931], [7.736, 3.888, 10.275], [0.29, 0.766, 12.561], [2.674, 4.026, 12.518], [2.096, 7.242, 5.414], [6.136, 8.044, 7.935], [7.091, 1.838, 5.681], [4.223, 3.971, 12.1], [9.135, 4.276, 7.03], [0.604, 6.722, 5.901], [6.324, 7.329, 6.471], [3.176, 3.6, 8.666], [5.378, 9.068, 15.228], [9.885, 9.123, 11.326], [8.558, 2.541, 10.028], [7.843, 4.937, 9.048], [9.776, 2.42, 5.535], [7.552, 8.114, 10.311], [1.857, 8.191, 9.56], [1.421, 3.504, 6.7], [3.222, 7.095, 7.737], [8.378, 4.351, 11.719], [3.409, 7.758, 6.258], [8.639, 8.682, 7.866], [7.994, 3.604, 13.16], [4.869, 7.239, 5.75], [4.176, 9.01, 11.07], [10.0, 7.893, 5.636], [8.78, 8.806, 6.217], [1.93, 10.241, 10.973], [7.026, 10.352, 9.073], [6.204, 3.47, 10.545], [5.418, 2.945, 11.855], [8.208, 4.788, 14.17], [0.444, 3.075, 9.057], [5.224, 0.85, 7.09], [3.758, 9.966, 8.775], [2.052, 9.943, 15.293], [1.825, 3.663, 11.164], [0.204, 5.249, 5.28], [0.657, 6.54, 7.518], [2.965, 9.298, 10.071], [5.748, 2.313, 6.568], [10.325, 0.676, 9.817], [7.405, 6.028, 16.372], [6.193, 2.562, 20.06], [7.816, 2.551, 23.714], [8.448, 7.418, 18.841], [7.02, 6.038, 18.334], [4.574, 4.123, 19.681], [4.38, 7.616, 19.52], [3.546, 2.446, 19.754], [2.982, 2.589, 16.81], [2.566, 6.056, 23.708], [10.272, 8.023, 19.492], [10.258, 2.554, 23.657], [0.481, 0.749, 17.666], [7.818, 6.05, 23.709], [2.56, 9.555, 23.712], [10.212, 7.807, 21.7], [8.963, 7.803, 23.287], [3.691, 9.44, 19.909], [6.376, 9.551, 22.187], [0.886, 2.561, 20.087], [8.964, 0.8, 23.289], [0.241, 4.855, 15.062], [7.489, 4.298, 21.897], [3.626, 0.018, 17.414], [0.267, 8.34, 17.457], [3.71, 0.802, 23.287], [4.962, 0.801, 21.702], [7.491, 0.799, 21.901], [1.49, 3.413, 15.715], [4.962, 7.8, 21.7], [3.71, 7.804, 23.284], [3.712, 4.303, 23.288], [10.442, 0.8, 19.571], [6.236, 9.921, 20.031], [0.438, 1.801, 15.039], [1.126, 6.056, 22.181], [7.402, 9.296, 18.638], [7.58, 0.372, 17.494], [6.376, 6.05, 22.186], [7.49, 7.802, 21.899], [4.962, 4.301, 21.704], [10.213, 0.802, 21.701], [8.414, 4.518, 18.486], [10.259, 6.055, 23.654], [3.657, 8.891, 16.116], [7.583, 2.885, 16.283], [0.426, 3.999, 17.512], [2.24, 7.806, 21.893], [2.241, 0.805, 21.895], [0.989, 9.545, 20.085], [6.375, 2.548, 22.187], [7.242, 2.445, 18.243], [1.124, 9.556, 22.182], [8.989, 2.214, 19.257], [4.506, 0.704, 19.639], [10.254, 9.556, 23.656], [1.127, 2.554, 22.184], [2.565, 2.555, 23.713], [6.444, 3.081, 13.14], [0.434, 6.039, 19.724], [5.759, 4.33, 18.029], [5.982, 6.018, 20.106], [5.001, 9.551, 23.654], [8.963, 4.299, 23.284], [5.007, 2.551, 23.661], [5.009, 6.055, 23.66], [7.811, 9.551, 23.72], [2.241, 4.304, 21.897], [3.423, 5.778, 19.446], [10.198, 4.05, 19.426], [10.213, 4.3, 21.698], [0.368, 9.975, 16.28], [8.934, 4.533, 16.234], [2.939, 4.919, 15.623], [10.266, 5.872, 12.965], [3.008, 0.646, 13.367], [5.324, 1.668, 17.794], [6.917, 0.551, 15.118], [1.797, 6.188, 17.486], [4.935, 1.424, 11.756], [3.452, 7.776, 17.695], [5.889, 10.264, 10.85], [9.063, 9.741, 19.626], [2.324, 2.997, 13.687], [9.419, 10.359, 14.747], [2.662, 7.429, 14.969], [5.963, 7.856, 18.206], [6.742, 7.232, 14.396], [5.38, 4.014, 15.61]]}, "structure_after_r2SCAN": {"cell_angstrom": [10.5, 10.5, 29.0], "elements": "Si Si O O O O Si Si O Si Si Si O O Si O O O O O Si Si Si O Si Si O O Si Si O Si O O O O O Si Si O O O O O O O O O O O Si O Si O O O Si O O O Si O O O O O O O O Si Si O O O O O Hf Hf Hf O O O Hf O O O O O Hf O Hf O Hf O O O O Hf O O Hf O Hf Hf Hf O O Hf Hf O Hf O O O O O Hf O O O O O Hf Hf Hf O Hf O Hf O O O O O O Hf O O O O O Hf O Hf Lu O Sr Sr O Sr Sr O O Lu O O O O O Sr Sr", "tags": "11101110100010000010101010011111000100001110011001001010010111100110010111211111121212222121212112221222111211222212111221212112221111222222112111111111111111111", "positions_angstrom": [[4.009, 1.573, 16.62], [9.72, 1.952, 9.041], [1.718, 5.59, 9.501], [2.651, 1.291, 7.276], [4.549, 1.489, 15.091], [7.326, 9.866, 12.182], [3.168, 6.219, 14.293], [8.625, 1.405, 6.167], [8.507, 7.527, 12.711], [2.862, 2.906, 7.207], [1.826, 6.92, 8.56], [10.411, 3.842, 6.117], [2.321, 5.712, 12.886], [6.499, 3.457, 7.44], [7.624, 4.631, 7.484], [4.256, 3.054, 6.286], [7.015, 5.874, 6.661], [8.949, 10.359, 5.744], [4.721, 5.958, 14.035], [7.37, 8.236, 5.619], [0.298, 10.471, 11.084], [3.783, 0.12, 7.314], [1.76, 3.963, 9.542], [3.461, 9.398, 6.283], [8.322, 8.69, 11.659], [7.291, 8.768, 8.825], [8.755, 1.414, 7.81], [8.692, 2.33, 13.385], [9.903, 1.312, 13.811], [7.713, 3.845, 10.232], [0.196, 0.904, 12.419], [2.687, 4.186, 12.409], [2.096, 7.242, 5.414], [6.136, 8.044, 7.935], [7.091, 1.838, 5.681], [4.174, 4.121, 11.778], [9.135, 4.276, 7.03], [0.604, 6.722, 5.901], [6.324, 7.329, 6.471], [3.176, 3.6, 8.666], [5.384, 9.199, 15.168], [9.854, 9.185, 11.26], [8.623, 2.545, 10.036], [7.843, 4.937, 9.048], [9.776, 2.42, 5.535], [7.581, 8.088, 10.277], [1.841, 8.206, 9.532], [1.421, 3.504, 6.7], [3.222, 7.095, 7.737], [8.257, 4.397, 11.66], [3.409, 7.758, 6.258], [8.639, 8.682, 7.866], [7.834, 3.694, 13.108], [4.869, 7.239, 5.75], [4.176, 8.974, 11.04], [10.0, 7.893, 5.636], [8.78, 8.806, 6.217], [1.921, 10.237, 10.972], [7.026, 10.352, 9.073], [6.199, 3.326, 10.402], [5.309, 2.996, 11.715], [8.006, 4.917, 14.067], [0.444, 3.101, 8.998], [5.224, 0.85, 7.09], [3.758, 9.966, 8.775], [1.966, 10.102, 15.226], [1.741, 3.69, 11.147], [0.204, 5.249, 5.28], [0.657, 6.54, 7.518], [2.953, 9.294, 10.077], [5.748, 2.313, 6.568], [10.412, 0.67, 9.693], [7.373, 6.269, 16.244], [6.089, 2.803, 19.914], [7.696, 2.764, 23.57], [8.344, 7.619, 18.712], [6.924, 6.252, 18.183], [4.478, 4.33, 19.544], [4.302, 7.822, 19.391], [3.452, 2.655, 19.57], [2.984, 2.814, 16.621], [2.446, 6.269, 23.564], [10.145, 8.227, 19.395], [10.137, 2.767, 23.513], [0.367, 0.978, 17.512], [7.698, 6.263, 23.565], [2.439, 9.768, 23.567], [10.091, 8.02, 21.556], [8.842, 8.016, 23.143], [3.569, 9.63, 19.77], [6.255, 9.764, 22.042], [0.772, 2.766, 19.935], [8.843, 1.013, 23.145], [0.088, 4.904, 14.826], [7.368, 4.511, 21.753], [3.518, 0.201, 17.314], [0.188, 8.513, 17.353], [3.589, 1.015, 23.143], [4.841, 1.014, 21.558], [7.37, 1.012, 21.757], [1.398, 3.611, 15.625], [4.842, 8.013, 21.556], [3.589, 8.017, 23.14], [3.592, 4.516, 23.144], [10.326, 1.002, 19.429], [6.117, 10.127, 19.879], [0.456, 1.982, 14.806], [1.006, 6.269, 22.037], [7.306, 9.494, 18.509], [7.542, 0.554, 17.37], [6.256, 6.263, 22.042], [7.369, 8.015, 21.755], [4.841, 4.515, 21.56], [10.093, 1.015, 21.557], [8.304, 4.709, 18.344], [10.138, 6.268, 23.51], [3.625, 9.072, 15.994], [7.468, 3.07, 16.15], [0.337, 4.217, 17.367], [2.119, 8.02, 21.748], [2.12, 1.019, 21.751], [0.872, 9.759, 19.933], [6.254, 2.761, 22.043], [7.142, 2.673, 18.126], [1.003, 9.769, 22.038], [8.884, 2.428, 19.134], [4.384, 0.887, 19.505], [10.133, 9.769, 23.512], [1.006, 2.768, 22.04], [2.444, 2.768, 23.568], [6.292, 3.152, 13.028], [0.322, 6.236, 19.611], [5.661, 4.534, 17.877], [5.879, 6.233, 19.956], [4.88, 9.764, 23.51], [8.842, 4.513, 23.14], [4.886, 2.764, 23.516], [4.888, 6.268, 23.516], [7.691, 9.765, 23.575], [2.12, 4.518, 21.753], [3.323, 5.996, 19.33], [10.082, 4.248, 19.31], [10.092, 4.514, 21.554], [0.285, 10.137, 16.191], [8.817, 4.709, 16.098], [2.737, 5.208, 15.518], [10.189, 5.912, 12.783], [2.867, 0.838, 13.345], [5.266, 1.826, 17.646], [6.861, 0.694, 15.053], [1.7, 6.398, 17.459], [4.769, 1.488, 11.67], [3.38, 7.951, 17.539], [5.806, 10.33, 10.81], [8.944, 9.94, 19.524], [2.487, 3.212, 13.647], [9.368, 10.52, 14.64], [2.726, 7.696, 14.686], [5.868, 8.059, 18.059], [6.627, 7.329, 14.252], [5.184, 4.1, 15.513]]}, "run_times": ["melt and quench of 2 cells with the learned potential PET-MAD, 64 runs (161 atoms): 2,335 to 5,266 s each on 4 vCPUs (AMD EPYC, Intel Xeon).", "r²SCAN relaxation, 128 runs (161 atoms): 110 to 1,275 s each on 16 vCPUs (AMD EPYC, Intel Xeon).", "HSE06 single point, 4 runs (161 atoms): 382 to 676 s each on 16 vCPUs (AMD EPYC)."]}